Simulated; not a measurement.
{"formula": "Al2SbAs", "space_group": "I-42d", "property": "point defect", "of": {"defect": "Si on Al's site"}, "method": {"name": "HSE06 supercell at one k-point, with the atoms held where r²SCAN+rVV10 left them after a search in PBEsol, and corrected for its size", "program": "VASP 6.6.1, with our DFT code for the band gap and the permittivities, and pydefect 0.10.1 for the correction", "known_error": "Twenty donors' levels were 0.13 eV from measured ones on average, but the eight deeper than 0.1 eV were 0.3 off and the worst 1.2."}, "notes": ["Charges from +1 to −3 were calculated, in a supercell of 48 atoms whose images lie 11.1 Å apart. There, at one mean-value k-point, away from Γ, VASP relaxed 15 defect structures with PBEsol, and then, with r²SCAN+rVV10, the best at each charge that the defect held. A relaxation stops, often at its first step in the second functional, once it is predicted to gain under 4 meV more in the first or 8 meV in the second, and that gain is counted. One that runs out of steps may have up to 50 meV left. The size correction (after Kumagai and Oba) uses a static permittivity of 11.0 to 11.1 by axis.", "Only the nearest neighbours are listed, so longer bonds may be left out.", "The remaining notes are on the crystal's structure and ground state.", "The gap in r²SCAN+rVV10 is typically 20 to 30% too narrow, by our tests.", "With spin–orbit coupling a gap in r²SCAN+rVV10 is usually too narrow, so it needn't be nearer the real one than the gap without."], "caution": "Some of these results are doubtful; see the notes after them.", "structure": {"cell": {"a": 5.914, "c": 11.784}, "sites": [["Al", "8d", 0.2763, 0.25, 0.125], ["Sb", "4a", 0, 0, 0], ["As", "4b", 0, 0, 0.5]], "relaxed_in": "r²SCAN+rVV10", "starting_structure": "a calculated one from the Alexandria database"}, "values": {"host_band_gap_eV": 1.83, "stable_charges": [1, 0, -1], "transition_levels": [{"charges": "+1/0", "above_valence_band_eV": 1.76, "below_conduction_band_eV": 0.07}, {"charges": "0/-1", "above_valence_band_eV": 1.81, "below_conduction_band_eV": 0.02}]}, "ground_state": {"method": "r²SCAN+rVV10", "program": "our DFT code", "energy_above_hull_meV_per_atom": 18, "magnetic_order": "none"}, "notes_on_the_results": {"notes": ["VASP then ran HSE06 on four of the defect's structures and on the perfect cell, with the atoms held. Those are the states that were stable in r²SCAN or might become so, and the hybrid hasn't tested any other charge. The valence-band top is the perfect cell's highest level, moved by r²SCAN's step from its k-point to the true top, and the gap of 1.8 eV is HSE06's by our DFT code. These values leave out spin–orbit coupling, which narrows the ground state's gap by 0.14 eV.", "As the Fermi level rises through the gap, the defect's charge goes from +1 to 0, then −1. (+1/0) lies 1.76 eV above the valence-band top and 0.07 eV below the conduction-band bottom. (0/−1) lies 1.81 eV above the valence-band top and 0.02 eV below the conduction-band bottom.", "Counting from the valence-band top, the study from r²SCAN+rVV10's energies, in the same gap, has (+1/0) at 1.58 eV; (0/−1) unsettled at 1.83 eV. That study's energy at a charge of 0 isn't plain r²SCAN's, whose self-interaction tends to spread a carrier. The trapped electron's energy is taken from its orbital, as calculated in the same structure without that carrier. Not all of that study's levels are settled.", "At a charge of +1, it has 2 As at 2.41 Å and 2 Sb at 2.59 Å, where Al had 2 As at 2.47 Å and 2 Sb at 2.65 Å. At a charge of 0, with one unpaired electron and 63% of the atoms' spin on one Si, one As and one Sb, it has 2 As at 2.49 Å and 2 Sb at 2.65 Å, where Al had 2 As at 2.47 Å and 2 Sb at 2.65 Å. At a charge of −1, it has 2 As at 2.45 Å, 1 Sb at 2.63 Å and 1 Al at 2.78 Å, where Al had 2 As at 2.47 Å and 2 Sb at 2.65 Å (of which 1 Sb is now 3.84 Å away), and lies 1.4 Å off the site.", "The charge 0 is stable by only 0.03 eV, which is within this method's error, so it may not be stable at all. The level (0/−1) lies so near the conduction-band bottom that the charge −1 may not be stable."]}, "run_times": {"this_property": ["Our DFT code, r²SCAN single point, 2 runs (8 atoms): 6 s (75 k-points) and 6 s (200 k-points) on 4 vCPUs.", "Our DFT code, r²SCAN single point with band energies, 3 runs (8 atoms): from 7 s (75 k-points, bands at 49 k-points) to 8 s (5×5×5 k-mesh, bands at 4 k-points) on 4 vCPUs, summing to 22 s.", "Our DFT code, HSE06 single point with band energies (8 atoms, 75 k-points, bands at 2 k-points): 37 s on 16 vCPUs (AMD EPYC).", "Our DFT code, r²SCAN DFPT Γ-point phonons, permittivity and Born charges with their ground state (8 atoms, 75 k-points, 7×7×7 k-mesh for the density and further k-points of its own for the field's response): 34 s on 16 vCPUs (AMD EPYC).", "pydefect, finite-size charge corrections, 22 runs: 2 to 4 s each on 4 vCPUs (AMD EPYC), summing to 58 s.", "Its runs, timed or not, include those on the perfect crystal, and the semilocal search for the defect's structures."]}}